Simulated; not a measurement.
{"series": "The resistance of the (11-29)[1-100] symmetric tilt boundary in hcp conductors", "what_changes": "the conductor, and with it any crystal structure and the boundary's lowest form, such as which element lies on its plane", "about": "These values are gathered from the members' own records, and the series may have further members that aren't given here. A pair of members is compared in the methods that have both. The methods disagree on it if two put it in opposite orders, each by more than any stated margin, and it's otherwise too close to tell if one is within that margin. Signs are counted likewise. A percentage is null where the mean size is within the margin. Agreement between methods doesn't show that they're right.", "quantities": [{"quantity": "the specific resistance at 300 K, in fΩ m²", "methods_and_checks": [{"for": ["Co (hcp)"], "about": "The resistance leaves out the perfect crystals' ballistic one. In a magnet each spin's resistance is found alone, and the two are combined in parallel. This method missed its lab check. As a share of what measured polycrystals show for each boundary crossed, which is itself uncertain by up to twofold, the median resistance of clean coincidence boundaries was about 90% in Al, 20% in Cu and 20% in Ni. Against less certain measurements it was about 50% in Au and 80% in Mo. Aluminium's coherent twin resisted 9 times as much as in its one measurement, in each of two programs. Earlier studies by this method missed too, as real boundaries in bulk metals resisted more than the calculated ones."}, {"for": ["Ru (hcp)"], "about": "Landauer transmission from plane-wave DFT, in r²SCAN, PBEsol and LAK (the meta-GGA of Lebeda, Aschebrock and Kümmel), across one flat, ordered boundary that r²SCAN relaxed from potentials' proposals. The resistance leaves out the perfect crystals' ballistic one. This method missed its lab check. As a share of what measured polycrystals show for each boundary crossed, which is itself uncertain by up to twofold, the median resistance of clean coincidence boundaries was about 90% in Al, 20% in Cu and 20% in Ni. Against less certain measurements it was about 50% in Au and 80% in Mo. Aluminium's coherent twin resisted 9 times as much as in its one measurement, in each of two programs. Earlier studies by this method missed too, as real boundaries in bulk metals resisted more than the calculated ones."}], "members": [{"member": "Co (hcp)"}, {"member": "Ru (hcp)", "note": "In the transmission's longer slab r²SCAN leaves a force of 0.15 eV/Å on a relaxed atom.", "r²SCAN": 0.696, "PBEsol": 0.694, "LAK": 0.706}]}]}